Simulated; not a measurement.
{"formula": "IrPd4In5", "space_group": "P4/mmm", "property": "relaxed structure and formation energy", "method": {"name": "r²SCAN", "program": "dft", "known_error": "On alloys and other crystals with few anions or none in our tests, it missed measured formation enthalpies by 0.05 eV per atom and volumes by 1.5% on average. Its competing phases and elements may have used any of our builds. Put on one zero, their energies agreed within 0.13 meV per atom in nine of ten, but about one magnetic run in fifty ended in another state."}, "notes": ["A learned potential took the relaxation's first steps, and DFT finished it. No distortion of lower symmetry was looked for, except any that an order of spins or orbitals brings, so the crystal may be unstable against one.", "The values with spin–orbit coupling rest on a further run, with no atom moved. All the others leave it out.", "The hull is built from a list of measured and predicted phases of these elements, in the same method. Most of those were relaxed by a learned potential and then loosely by DFT, which in a few left the potential's cell as it was.", "In our tests the cohesive energies of 22 transition metals missed by 0.4 eV per atom on average, and a compound carries its elements' errors in proportion.", "The states at the Fermi level are averaged over about 0.1 eV.", "A label such as Pd1 counts that element's sites, in the structure's order.", "The formation energy is relative to fcc Ir, fcc Pd (ferromagnetic in r²SCAN, unlike the real metal; the moments lower that metal by about 10 meV per Pd atom) and tetragonal In.", "Our list of phases has no other structure of this formula, so none was compared."], "structure": {"cell": {"a": 3.178, "c": 17.104}, "sites": [["Ir", "1a", 0, 0, 0], ["Pd", "2g", 0, 0, 0.1995], ["Pd", "2g", 0, 0, 0.4002], ["In", "1d", 0.5, 0.5, 0.5], ["In", "2h", 0.5, 0.5, 0.0991], ["In", "2h", 0.5, 0.5, 0.3001]], "relaxed_in": "r²SCAN", "before_relaxation": {"source": "a calculated one from the Alexandria database", "space_group": "P4/mmm", "cell": {"a": 3.253, "c": 16.798}, "sites": [["Ir", "1a", 0, 0, 0], ["Pd", "2g", 0, 0, 0.1993], ["Pd", "2g", 0, 0, 0.4003], ["In", "1d", 0.5, 0.5, 0.5], ["In", "2h", 0.5, 0.5, 0.0996], ["In", "2h", 0.5, 0.5, 0.3005]]}}, "values": {"formation_energy_eV_per_atom": -0.476, "energy_above_hull_meV_per_atom": 31, "cohesive_energy_eV_per_atom": 4.03, "band_gap_eV": 0.0, "states_at_fermi_level_per_eV_per_atom": 0.31, "unenhanced_sommerfeld_coefficient_mJ_per_K2_per_mol_of_atoms": 0.73, "density_g_per_cm3": 11.45, "volume_Å3_per_atom": 17.28, "magnetic_order": "none", "formation_energy_with_spin_orbit_eV_per_atom": -0.469, "band_gap_with_spin_orbit_eV": 0.0, "states_at_fermi_level_with_spin_orbit_per_eV_per_atom": 0.31, "dimensions_of_bonding": 3, "is_polar": false, "nearest_neighbours_Å": {"Ir–In": 2.82, "Pd–In": 2.82}, "neighbours": {"Ir": "8 In at 2.82 Å and 4 Ir at 3.18 Å", "Pd1": "8 In at 2.83 Å and 4 Pd at 3.18 Å", "Pd2": "8 In (4 at 2.82 and 4 at 2.83 Å) and 4 Pd at 3.18 Å", "In1": "8 Pd at 2.82 Å and 4 In at 3.18 Å", "In2": "4 Ir at 2.82 Å, 4 Pd at 2.83 Å and 4 In at 3.18 Å", "In3": "8 Pd at 2.83 Å and 4 In at 3.18 Å"}, "shortest_distances_of_other_pairs_Å": {"Ir–Pd": 3.41}, "lowest_mixture_of_other_formulas": [{"formula": "Pd2In3", "space_group": "P-3m1", "share_of_atoms": 0.691, "formation_energy_eV_per_atom": -0.556, "structure_is_from": "the Materials Project"}, {"formula": "Pd13In9", "space_group": "P-3m1", "share_of_atoms": 0.209, "formation_energy_eV_per_atom": -0.588, "structure_is_by_analogy": true}, {"formula": "Ir", "share_of_atoms": 0.1}], "energy_above_that_mixture_meV_per_atom": 31}, "notes_on_the_results": {"notes": ["No lower state came from starting with parallel or opposed spins."]}, "run_times": {"relaxation_and_ground_state": ["The learned potential PET-MAD, first guess at the structure, which DFT may not use (10 atoms): 16 s on 4 vCPUs (AMD EPYC).", "r²SCAN single point, 6 runs (10 atoms): from 10 s (50 k-points, spin-polarised) to 22 s (256 k-points, spin-polarised, light settings) on 4 vCPUs (AMD EPYC), summing to 92 s.", "r²SCAN single point, 4 runs (20 atoms, 128 k-points, spin-polarised, light settings): 11 to 16 s each on 16 vCPUs (AMD EPYC), summing to 54 s.", "r²SCAN relaxation, 2 runs (10 atoms): 12 s (256 k-points, 7 steps) and 14 s (484 k-points, 8 steps) on 16 vCPUs (AMD EPYC).", "r²SCAN single point with band energies (10 atoms, 288 k-points, bands at 162 k-points): 8 s on 16 vCPUs (AMD EPYC).", "r²SCAN single point with density of states (10 atoms, 98 k-points, 784-point k-mesh for the density of states): 16 s on 4 vCPUs (AMD EPYC).", "r²SCAN+SOC single point with density of states (10 atoms, 98 k-points, 784-point k-mesh for the density of states): 19 s on 16 vCPUs (AMD EPYC).", "Together these used 37 vCPU-minutes."]}}